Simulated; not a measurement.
{"formula": "Sb4As2Se3", "space_group": "C2/m", "property": "Seebeck coefficient against doping and temperature", "of": {"carriers": "holes"}, "method": {"name": "Boltzmann equation at a constant relaxation time, on HSE06's bands with spin–orbit coupling, as our own script fitted them to its levels and r²SCAN's", "program": "The DFT code and BoltzTraP2 26.3.1", "known_error": "In our tests on five undoped semimetals at 300 K, it had the wrong sign in two, and missed the measured coefficients by 8 to 79 μV/K, while it gave another, Fe₂VAl, a false gap of about 1 eV. In later tests with the DFT code on ScAs and WSi₂, whose bands overlap by over 1 eV, it had the right signs, and missed their small coefficients by up to 7 μV/K. In our tests on 16 doped crystals with gaps under 1 eV in r²SCAN, it missed 66 measured coefficients by 20 μV/K in the median, and nine in ten by under 70."}, "notes": ["BoltzTraP2 interpolated the bands from 797 k-points that symmetry leaves distinct, and misses further points near the edges by about 30 meV.", "The undoped values hang on the gap, and the coefficient above all on the assumption that electrons and holes have the same relaxation time.", "Each mass is that of one parabolic band with as many holes and the same conductivity or Seebeck coefficient. Those are of the holes alone, and count the undoped crystal's own among them.", "The values without an axis are for grains of all orientations side by side. In so low a symmetry the axes are the conductivity's principal ones, which are found anew at each doping and temperature.", "While one sign of carrier conducts, the coefficient depends on how the relaxation time changes with energy, and not on its length. The second set of values has scattering in proportion to the density of states, which in doped crystals missed measurements by more, nearly always falling short, and sometimes had the wrong sign.", "Doping only moves the Fermi level in the static crystal's bands, which is crude at 10²¹ per cm³. Phonon drag and polarons are left out, and whether the crystal can be so doped or so heated isn't calculated."], "caution": "Some of these results are doubtful; see the notes after them.", "values": {"seebeck_coefficient_microvolt_per_K": null}, "structure": {"cell": {"a": 14.017, "b": 3.977, "c": 10.52, "beta": 121.88}, "sites": [["Sb", "4i", 0.184, 0, 0.32], ["Sb", "4i", 0.3969, 0, 0.1053], ["As", "4i", 0.4042, 0, 0.5988], ["Se", "2a", 0, 0, 0], ["Se", "4i", 0.1896, 0, 0.8053]], "relaxed_in": "r²SCAN+rVV10", "starting_structure": "a calculated one from the Alexandria database"}, "ground_state": {"method": "r²SCAN+rVV10", "program": "dft", "energy_above_hull_meV_per_atom": 76, "magnetic_order": "none"}, "notes_on_the_results": {"notes": ["The interpolation misses further points near the edges by about 30 meV, which is more than our check allows. So the figures are only a guide, and aren't counted as this crystal's values.", "The bands are r²SCAN's, corrected by a fit to HSE06's own levels at 53 k-points. Near the edges the fit misses a point that is left out of it by about 11 meV, on average.", "The bands have a gap of 0.03 eV, against an overlap of 0.07 eV in r²SCAN with spin–orbit coupling. A narrow gap or an overlap can change much with the method, and these results with it. HSE06 was made self-consistent on a thin k-mesh, which can widen a narrow gap by about 0.05 eV.", "Within 0.3 eV of their top, the valence bands have maxima at a point near k = (0.65, 0, −0.69) (2 valleys), at a point near k = (0.79, 0, −0.35) (2 valleys, 0.08 eV lower), at a point near k = (0, 0.06, 0.5) (2 valleys, 0.29 eV lower) and at Γ (one valley, 0.29 eV lower). Here k is in the reciprocal axes of the conventional cell. Valleys with a barrier of under 15 meV between them count as one.", "If the real crystal has a gap, even HSE06 may leave it too narrow or closed, since the structure was relaxed without one, which can move the bonds that set it.", "The undoped crystal's own electrons and holes change the coefficient by 10 μV/K or more up to 10¹⁹ per cm³ at 300 K, up to 10²⁰ at 600 K and up to 10²⁰ at 900 K, and the second set's often at heavier doping and lower temperature too. Those values, of which some even have their sign reversed, hang on the gap, and on giving electrons and holes the same relaxation time.", "The highest power factor is sought among the dopings of 10¹⁷ to 10²¹ per cm³ that give the coefficient the carriers' own sign, and leave the Fermi level within 0.5 eV of the gap. At 300 K its coefficient is under 100 μV/K in size, so the carriers' own conduction of heat would leave a poor thermoelectric.", "The remaining notes are on the crystal's structure and ground state.", "The crystal's relaxation moved far from the starting structure.", "The ground state's bands, in r²SCAN+rVV10, touch or overlap only slightly, and that functional can close a real gap."]}, "run_times": {"this_property": ["r²SCAN single point, 2 runs (9 atoms): 7 s (48 k-points) and 19 s (160 k-points) on 4 vCPUs.", "r²SCAN single point (9 atoms, 400 k-points): 10 s on 16 vCPUs (Intel Xeon).", "r²SCAN single point with band energies (9 atoms, 200 k-points, bands at 241 k-points): 10 s on 16 vCPUs (AMD EPYC).", "r²SCAN single point with band energies, 2 runs (9 atoms, 200 k-points): 23 s (bands at 33 k-points) and 31 s (bands at 65 k-points) on 4 vCPUs (Intel Xeon 6975P-C).", "r²SCAN+SOC single point with band energies, 13 runs (9 atoms, 225 k-points): from 23 s (bands at 11 k-points) to 61 s (bands at 87 k-points) on 16 vCPUs (AMD EPYC), summing to 9.1 min.", "Gaussian-process model of a hybrid's correction to the bands, 4 runs: 2 to 3 s each on 4 vCPUs (AMD EPYC), summing to 9 s.", "HSE06+SOC single point with band energies, 4 runs (9 atoms, 24 k-points, light settings): from 91 s (bands at 12 k-points) to 2.2 min (bands at 9 k-points) on 16 vCPUs (AMD EPYC), summing to 7.3 min.", "BoltzTraP2, band interpolation and Boltzmann transport (9 atoms, 7 bands, 797 irreducible k-points): 28 s on 4 vCPUs (AMD EPYC).", "BoltzTraP2, band interpolation and search for valleys (9 atoms, 7 bands, 797 irreducible k-points): 32 s on 4 vCPUs (AMD EPYC).", "Together these used 4.6 vCPU-hours."]}}